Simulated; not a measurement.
{"formula": "YPd2O4", "space_group": "I4_1/a", "property": "shifts of the vibrations at Γ with pressure", "method": {"name": "harmonic modes at Γ, from force constants by perturbation theory in r²SCAN, in cells with 2% less and more volume, with the shape and atoms relaxed", "program": "The DFT code, with our own scripts for the modes and their slopes", "known_error": "In our only test on a metal, Sb, the slope was nearly twice the measured one, while in 14 insulators without moments, half of 62 measured slopes, all under 10 cm⁻¹ per GPa, were met within 0.4."}, "notes": ["A Grüneisen parameter is −d ln ν/d ln V, and a slope is that times the frequency over the bulk modulus, both at zero pressure and 0 K.", "In our tests, two codes' Grüneisen parameters differed by up to 0.15 for lines above 170 cm⁻¹, and mostly by up to 0.4 for those from 90 to 150, and none under 90 was compared. For a line near 90 cm⁻¹ that pressure softens fast, they were −5.9 and −4.4.", "In our tests on 20 non-magnetic metals in r²SCAN, 1.5 times the k-points along each axis changed the highest line's Grüneisen parameter by 3% or less in 18, and by 10 and 14% in the other two.", "The k-points can move a metal's low modes far: in our tests a denser mesh raised one by half in one metal, and made a large imaginary one real in another."], "caution": "Some of these results are doubtful; see the notes after them.", "structure": {"origin_choice": 2, "cell": {"a": 5.746, "c": 10.009}, "sites": [["Y", "4a", 0, 0.25, 0.125], ["Pd", "8d", 0, 0, 0.5], ["O", "16f", 0.1557, 0.0596, 0.3229]], "relaxed_in": "r²SCAN", "starting_structure": "a calculated one from the Materials Project"}, "values": {"highest_mode_slope_cm-1_per_GPa": 3.8, "highest_mode_gruneisen_parameter": 1.09, "least_gruneisen_parameter_of_modes_from_50_cm-1": 0.57, "modes": [{"frequency_cm-1": 135, "symmetry": "Au", "allowed_in": "infrared", "gruneisen_parameter": 2.1, "slope_cm-1_per_GPa": 1.6, "kinetic_energy_and_motion": "Pd 83%"}, {"frequency_cm-1": 155, "symmetry": "Bu", "allowed_in": "neither Raman nor infrared", "gruneisen_parameter": 1.8, "slope_cm-1_per_GPa": 1.6, "kinetic_energy_and_motion": "Pd 92%"}, {"frequency_cm-1": 156, "symmetry": "Eu", "allowed_in": "infrared", "gruneisen_parameter": 0.9, "slope_cm-1_per_GPa": 0.8, "kinetic_energy_and_motion": "Pd 68%, Y 29%"}, {"frequency_cm-1": 167, "symmetry": "Au", "allowed_in": "infrared", "gruneisen_parameter": 3.0, "slope_cm-1_per_GPa": 2.9, "kinetic_energy_and_motion": "Y 59%, Pd 36%"}, {"frequency_cm-1": 171, "symmetry": "Bu", "allowed_in": "neither Raman nor infrared", "gruneisen_parameter": 1.1, "slope_cm-1_per_GPa": 1.1, "kinetic_energy_and_motion": "Pd 86%"}, {"frequency_cm-1": 179, "symmetry": "Eu", "allowed_in": "infrared", "gruneisen_parameter": 0.57, "slope_cm-1_per_GPa": 0.6, "kinetic_energy_and_motion": "Pd 65%, Y 25%"}, {"frequency_cm-1": 185, "symmetry": "Eg", "allowed_in": "Raman", "gruneisen_parameter": 1.09, "slope_cm-1_per_GPa": 1.2, "kinetic_energy_and_motion": "Y 93%"}, {"frequency_cm-1": 186, "symmetry": "Bg", "allowed_in": "Raman", "gruneisen_parameter": 2.77, "slope_cm-1_per_GPa": 3.0, "kinetic_energy_and_motion": "Y 99%"}, {"frequency_cm-1": 203, "symmetry": "Au", "allowed_in": "infrared", "gruneisen_parameter": 0.83, "slope_cm-1_per_GPa": 1.0, "kinetic_energy_and_motion": "Pd 85%, O 15%"}, {"frequency_cm-1": 238, "symmetry": "Eu", "allowed_in": "infrared", "gruneisen_parameter": 1.12, "slope_cm-1_per_GPa": 1.5, "kinetic_energy_and_motion": "Pd 71%, Y 16%"}, {"frequency_cm-1": 280, "symmetry": "Bu", "allowed_in": "neither Raman nor infrared", "gruneisen_parameter": 0.87, "slope_cm-1_per_GPa": 1.4, "kinetic_energy_and_motion": "Pd 97%"}, {"frequency_cm-1": 316, "symmetry": "Ag", "allowed_in": "Raman", "gruneisen_parameter": 2.05, "slope_cm-1_per_GPa": 3.7, "kinetic_energy_and_motion": "O 100%"}, {"frequency_cm-1": 336, "symmetry": "Eg", "allowed_in": "Raman", "gruneisen_parameter": 1.87, "slope_cm-1_per_GPa": 3.6, "kinetic_energy_and_motion": "O 94%"}, {"frequency_cm-1": 366, "symmetry": "Bg", "allowed_in": "Raman", "gruneisen_parameter": 1.42, "slope_cm-1_per_GPa": 3.0, "kinetic_energy_and_motion": "O 99%"}, {"frequency_cm-1": 396, "symmetry": "Eu", "allowed_in": "infrared", "gruneisen_parameter": 1.37, "slope_cm-1_per_GPa": 3.1, "kinetic_energy_and_motion": "O 91%"}, {"frequency_cm-1": 419, "symmetry": "Au", "allowed_in": "infrared", "gruneisen_parameter": 1.4, "slope_cm-1_per_GPa": 3.4, "kinetic_energy_and_motion": "O 95%"}, {"frequency_cm-1": 468, "symmetry": "Bu", "allowed_in": "neither Raman nor infrared", "gruneisen_parameter": 1.09, "slope_cm-1_per_GPa": 3.0, "kinetic_energy_and_motion": "O 93%"}, {"frequency_cm-1": 482, "symmetry": "Eg", "allowed_in": "Raman", "gruneisen_parameter": 1.49, "slope_cm-1_per_GPa": 4.2, "kinetic_energy_and_motion": "O 99%; stretches Pd–O"}, {"frequency_cm-1": 494, "symmetry": "Bg", "allowed_in": "Raman", "gruneisen_parameter": 1.56, "slope_cm-1_per_GPa": 4.5, "kinetic_energy_and_motion": "O 100%; stretches Pd–O"}, {"frequency_cm-1": 502, "symmetry": "Eu", "allowed_in": "infrared", "gruneisen_parameter": 1.21, "slope_cm-1_per_GPa": 3.5, "kinetic_energy_and_motion": "O 79%, Pd 21%; stretches Pd–O"}, {"frequency_cm-1": 505, "symmetry": "Bu", "allowed_in": "neither Raman nor infrared", "gruneisen_parameter": 1.46, "slope_cm-1_per_GPa": 4.3, "kinetic_energy_and_motion": "O 92%"}, {"frequency_cm-1": 530, "symmetry": "Au", "allowed_in": "infrared", "gruneisen_parameter": 1.28, "slope_cm-1_per_GPa": 3.9, "kinetic_energy_and_motion": "O 79%, Pd 21%; stretches Pd–O"}, {"frequency_cm-1": 537, "symmetry": "Ag", "allowed_in": "Raman", "gruneisen_parameter": 1.28, "slope_cm-1_per_GPa": 4.0, "kinetic_energy_and_motion": "O 100%; stretches Pd–O"}, {"frequency_cm-1": 544, "symmetry": "Ag", "allowed_in": "Raman", "gruneisen_parameter": 1.27, "slope_cm-1_per_GPa": 4.0, "kinetic_energy_and_motion": "O 100%; stretches Pd–O"}, {"frequency_cm-1": 556, "symmetry": "Eg", "allowed_in": "Raman", "gruneisen_parameter": 1.14, "slope_cm-1_per_GPa": 3.6, "kinetic_energy_and_motion": "O 100%; stretches Pd–O"}, {"frequency_cm-1": 577, "symmetry": "Eu", "allowed_in": "infrared", "gruneisen_parameter": 1.11, "slope_cm-1_per_GPa": 3.7, "kinetic_energy_and_motion": "O 86%; stretches Pd–O"}, {"frequency_cm-1": 588, "symmetry": "Au", "allowed_in": "infrared", "gruneisen_parameter": 1.2, "slope_cm-1_per_GPa": 4.1, "kinetic_energy_and_motion": "O 85%; stretches Pd–O"}, {"frequency_cm-1": 599, "symmetry": "Bg", "allowed_in": "Raman", "gruneisen_parameter": 1.03, "slope_cm-1_per_GPa": 3.6, "kinetic_energy_and_motion": "O 100%; stretches Pd–O"}, {"frequency_cm-1": 603, "symmetry": "Bu", "allowed_in": "neither Raman nor infrared", "gruneisen_parameter": 1.09, "slope_cm-1_per_GPa": 3.8, "kinetic_energy_and_motion": "O 91%; stretches Pd–O"}], "bulk_modulus_GPa": 173, "percent_change_of_axes_for_1_percent_of_volume": {"a": 0.39, "c": 0.22}}, "ground_state": {"method": "r²SCAN", "program": "dft", "energy_above_hull_meV_per_atom": 0, "magnetic_order": "none"}, "notes_on_the_results": {"notes": ["If it's really a metal, free electrons largely hide the infrared lines.", "A separate calculation of its harmonic spectrum, by frozen waves, found no imaginary mode at its own wavevectors."]}, "run_times": {"this_property": ["r²SCAN relaxation in a fixed cell, 5 runs (14 atoms, 576 k-points): from 9 s (2 steps) to 15 s (3 steps) on 16 vCPUs (AMD EPYC), summing to 64 s.", "r²SCAN DFPT Γ-point phonons with their ground state, 3 runs (14 atoms, 576 k-points): 21 to 28 min each on 16 vCPUs (AMD EPYC), summing to 73 min.", "Together these used 20 vCPU-hours."]}}